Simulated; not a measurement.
{"formula": "Ba2AgZrTe5", "space_group": "Cmc2_1", "property": "relaxed structure and formation energy", "method": {"name": "r²SCAN+rVV10", "program": "dft"}, "notes": ["A learned potential took the relaxation's first steps, and DFT finished it. No distortion of lower symmetry was looked for, except any that an order of spins or orbitals brings, so the crystal may be unstable against one.", "The values with spin–orbit coupling rest on a further run, with no atom moved. All the others leave it out.", "The hull is built from a list of measured and predicted phases of these elements, in the same method. Most of those were relaxed by a learned potential and then loosely by DFT, which in a few left the potential's cell as it was.", "In our tests the cohesive energies of 22 transition metals missed by 0.4 eV per atom on average, and a compound carries its elements' errors in proportion.", "The states at the Fermi level are averaged over about 0.1 eV.", "A label such as Ba1 counts that element's sites, in the structure's order.", "Our list of phases has no other structure of this formula, so none was compared."], "structure": {"cell": {"a": 4.409, "b": 19.884, "c": 13.715}, "sites": [["Ag", "4a", 0, 0.0668, 0], ["Ba", "4a", 0, 0.3771, 0.2661], ["Ba", "4a", 0, 0.38, 0.8986], ["Zr", "4a", 0, 0.3091, 0.5886], ["Te", "4a", 0, 0.0009, 0.3262], ["Te", "4a", 0, 0.161, 0.5831], ["Te", "4a", 0, 0.2012, 0.9416], ["Te", "4a", 0, 0.2003, 0.231], ["Te", "4a", 0, 0.4554, 0.6134]], "relaxed_in": "r²SCAN+rVV10", "before_relaxation": {"source": "a calculated one from the Alexandria database", "space_group": "Cmc2_1", "cell": {"a": 4.42, "b": 20.43, "c": 13.825}, "sites": [["Ag", "4a", 0, 0.0712, 0], ["Ba", "4a", 0, 0.378, 0.2625], ["Ba", "4a", 0, 0.379, 0.8912], ["Zr", "4a", 0, 0.3095, 0.5853], ["Te", "4a", 0, 0, 0.3286], ["Te", "4a", 0, 0.1633, 0.5785], ["Te", "4a", 0, 0.2022, 0.9385], ["Te", "4a", 0, 0.2034, 0.228], ["Te", "4a", 0, 0.4503, 0.6167]]}}, "values": {"formation_energy_eV_per_atom": -1.255, "energy_above_hull_meV_per_atom": 67, "cohesive_energy_eV_per_atom": 4.16, "band_gap_eV": 0.0, "states_at_fermi_level_per_eV_per_atom": 0.42, "unenhanced_sommerfeld_coefficient_mJ_per_K2_per_mol_of_atoms": 0.99, "density_g_per_cm3": 6.14, "volume_Å3_per_atom": 33.4, "magnetic_order": "none", "formation_energy_with_spin_orbit_eV_per_atom": -1.258, "band_gap_with_spin_orbit_eV": 0.0, "states_at_fermi_level_with_spin_orbit_per_eV_per_atom": 0.37, "dimensions_of_bonding": 3, "is_polar": true, "nearest_neighbours_Å": {"Ag–Te": 2.73, "Zr–Te": 2.93, "Ba–Te": 3.38}, "neighbours": {"Ag": "4 Te (2 at 2.73, 1 at 2.74 and 1 at 2.79 Å) [AgTe₄ tetrahedron, angles 103 to 115°]", "Ba1": "8 Te at 3.41 to 3.93 Å", "Ba2": "9 Te (7 at 3.38 to 3.60 and 2 at 4.19 to 4.40 Å) and 2 Ba at 4.41 Å", "Zr": "6 Te (1 at 2.93, 3 at 2.95 and 2 at 2.99 Å) [ZrTe₆ octahedron, angles 84 to 98°]", "Te1": "1 Ag at 2.74 Å and 4 Ba (2 at 3.38 and 2 at 3.41 Å)", "Te2": "1 Zr at 2.95 Å and 4 Ba (2 at 3.43 and 2 at 3.45 Å)", "Te3": "1 Ag at 2.79 Å, 2 Zr at 2.99 Å and 3 Ba (1 at 3.60 and 2 at 3.62 Å)", "Te4": "2 Zr at 2.95 Å (97° apart) and 3 Ba (1 at 3.55 and 2 at 3.56 Å)", "Te5": "2 Ag at 2.73 Å, 1 Zr at 2.93 Å and 3 Ba (1 at 3.93, 1 at 4.19 and 1 at 4.40 Å)"}, "shortest_distances_of_other_pairs_Å": {"Ag–Zr": 3.53}, "lowest_mixture_of_other_formulas": [{"formula": "BaZrTe3", "space_group": "Pnma", "share_of_atoms": 0.556, "formation_energy_eV_per_atom": -1.481, "structure_is_from": "Alexandria"}, {"formula": "Ba3Ag2Te6", "space_group": "Imm2", "share_of_atoms": 0.306, "formation_energy_eV_per_atom": -1.217, "structure_is_from": "our own calculations"}, {"formula": "BaAg2Te2", "space_group": "Pnma", "share_of_atoms": 0.139, "formation_energy_eV_per_atom": -0.917, "structure_is_from": "the Materials Project"}], "energy_above_that_mixture_meV_per_atom": 67}, "notes_on_the_results": {"notes": ["Through its 4 Te, Ag shares edges with 4 Ba and 2 Zr, and corners with 2 Ag (Ag–Te–Ag 108°) and 5 Ba. Through its 8 Te, Ba1 shares faces with 4 Ba, edges with 2 Ag, 2 Ba and 3 Zr, and corners with 2 Ag, 4 Ba and 3 Zr. Through its 9 Te, Ba2 shares faces with 4 Ba and 1 Zr, edges with 2 Ag, 2 Ba and 2 Zr, and corners with 3 Ag, 6 Ba and 3 Zr. Through its 6 Te, Zr shares a face with 1 Ba, edges with 2 Ag, 5 Ba and 2 Zr, and corners with 6 Ba.", "The formation energy is relative to fcc Ag, bcc Ba, ω-Zr (lower in r²SCAN+rVV10 than its usual form) and trigonal Te.", "No lower state came from starting with parallel spins."], "on_the_method": {"known_error": "On compounds with a large volume per atom in our tests, it missed measured formation enthalpies by 0.06 eV per atom and volumes by 1.7% on average. Its competing phases and elements may have used any of our builds. Put on one zero, their energies agreed within 0.13 meV per atom in nine of ten, but about one magnetic run in fifty ended in another state."}}, "run_times": {"relaxation_and_ground_state": ["The learned potential PET-MAD, first guess at the structure, which DFT may not use (18 atoms): 16 s on 4 vCPUs (AMD EPYC).", "r²SCAN+rVV10 single point (18 atoms, 20 k-points, spin-polarised): 98 s on 4 vCPUs (Intel Xeon).", "r²SCAN+rVV10 single point, 4 runs (18 atoms): from 18 s (81 k-points, light settings) to 44 s (160 k-points) on 16 vCPUs (Intel Xeon), summing to 2.3 min.", "r²SCAN+rVV10 relaxation (18 atoms, 81 k-points, 7 steps): 75 s on 16 vCPUs (Intel Xeon).", "r²SCAN+rVV10 single point with band energies (18 atoms, 80 k-points, bands at 98 k-points): 27 s on 16 vCPUs (AMD EPYC).", "r²SCAN+rVV10 single point with density of states (18 atoms, 60 k-points, 480-point k-mesh for the density of states): 78 s on 16 vCPUs (Intel Xeon).", "r²SCAN+rVV10+SOC single point with density of states (18 atoms, 60 k-points, 480-point k-mesh for the density of states): 95 s on 16 vCPUs (AMD EPYC).", "Together these used 2.0 vCPU-hours."]}}